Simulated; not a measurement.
{"material": "amorphous Hf₄₂Zr₃₀Ti₂₈ oxide", "family": "amorphous high-κ oxides", "design": {"base": "Hf", "second": "Zr", "second_percent": 30, "third": "Ti", "third_percent": 28, "fourth": null, "fourth_percent": 0, "nitrogen": 0}, "nominal_atomic_percent": {"Hf": 14.0, "O": 66.67, "Ti": 9.33, "Zr": 10.0}, "method": "One cell of this glass, which learned potentials quenched from the melt and DFT then relaxed. One cell's values scatter about the glass's. Springs kept the hot anions from pairing. So fast a quench leaves more disorder than a real glass has, and the composition may really crystallise or unmix. VASP then calculated the cells in r²SCAN+rVV10 at one k-point, without spin. A cell counts as relaxed if no force is over 0.15 eV/Å. A learned potential proposes how the ions follow a strain or a field, and directions in which it slides are pinned. That can leave one cell's modulus a fifth too high. The moduli are Voigt's averages, an upper bound. Neighbours are counted within 1.32 times the cation's usual distance to its three nearest anions, and their means are over the cations. The mean bond length averages each kind of bond's median. The formation energy is from the elements' crystals and molecules, whose runs had their own cutoff and k-meshes, with no correction. The electrons' responses are plain r²SCAN's. The spectrum is of independent electrons on a finer mesh, with the empty bands raised by HSE06's shift. Tauc's line is fitted where α is 30,000 to 200,000 per cm, and no gap is given where it ends well below the cells' lowest transitions. The index is at 633 nm, from ε∞ in a finite field, with that spectrum's dispersion.", "check_against_measurements": {"summary": "Against measurements on dense films and bulk glasses of oxides and oxynitrides, this method's mean error, and its root-mean-square error in a change, were: density 1% low and 5% (45 cases); Young's modulus 18% low and 21% (29 cases); index 1% high and 3% (34 cases); dielectric constant κ 3% low and 37% (76 cases); Tauc gap 13% low and 23% (31 cases, and 1 with no value). Over amorphous materials of all sorts, they were 1% high and 2% for 50 bond lengths, and 1% high and 13% for 53 coordination numbers. No formation energy or thermal conductivity was compared.", "properties": {"density": {"bar": "met", "least_change_taken_as_resolved": "12%"}, "Young's modulus": {"bar": "missed, with an error in a change of 21% (23% among films), against a bar of 11% and 64% for predicting no change", "least_change_taken_as_resolved": "26%"}, "refractive index": {"bar": "missed, with an error in a change of 4.1% among films, against a bar of 3.5% and 19% for predicting no change", "least_change_taken_as_resolved": "7%"}, "dielectric constant κ": {"bar": "missed, with an error in a change of 37% (45% among films), against a bar of 15% and 90% for predicting no change", "least_change_taken_as_resolved": "57%"}, "Tauc gap": {"bar": "missed, with an error in a change of 23%, against a bar of 9% and 39% for predicting no change", "least_change_taken_as_resolved": "26%"}, "mean bond length": {"bar": "missed, with an error in a change of 2.7% among films, against a bar of 2% and 22% for predicting no change", "least_change_taken_as_resolved": "4%"}, "mean coordination number": {"bar": "missed, with an error in a change of 13% (15% among films), against a bar of 10% and 69% for predicting no change", "least_change_taken_as_resolved": "17%"}}}, "known_limit": "In the comparison with measurements, five of nine films with much La or Zr had a calculated κ of 1.6 to 1.8 times the measured one, though two of LaLuO₃ had a third too little. So a rise in κ that comes from adding either may not be real.", "atoms_in_the_cell": {"Hf": 14, "O": 66, "Ti": 9, "Zr": 10}, "density_g_per_cm3": 7.256, "youngs_modulus_gpa": 152.967, "mean_coordination": 6.667, "mean_bond_length_angstrom": 2.1, "formation_energy_ev_per_atom": -3.592, "static_dielectric_constant": 29.379, "refractive_index": 2.279, "tauc_gap_ev": 4.15, "bulk_modulus_gpa": 141.343, "shear_modulus_gpa": 57.958, "electronic_dielectric_constant": 4.982, "hse06_gap_between_levels_at_gamma_ev": 3.97, "failures": [], "structure_from_the_learned_potential": {"cubic_cell_side_angstrom": 10.401, "positions_angstrom": {"Hf": [[8.036, 2.636, 0.096], [2.098, 6.011, 1.959], [8.966, 3.808, 7.466], [7.865, 8.77, 10.011], [5.403, 8.969, 7.067], [8.407, 2.934, 3.432], [4.811, 4.923, 0.574], [3.076, 5.708, 7.784], [0.515, 7.622, 7.681], [3.69, 2.957, 3.027], [0.698, 1.684, 1.89], [6.438, 1.658, 5.427], [3.18, 1.61, 10.369], [3.236, 2.213, 6.844]], "O": [[9.194, 6.527, 2.595], [1.529, 2.751, 0.192], [6.437, 7.263, 6.352], [6.571, 4.108, 10.138], [0.303, 5.241, 0.942], [7.215, 8.457, 3.148], [0.6, 10.146, 2.711], [1.457, 1.638, 5.93], [5.064, 9.825, 8.938], [2.453, 1.067, 8.47], [1.688, 3.34, 2.793], [4.724, 5.084, 8.874], [1.571, 5.86, 3.986], [9.74, 9.14, 8.656], [9.265, 7.566, 0.347], [7.236, 6.792, 9.545], [6.451, 3.593, 4.052], [7.405, 8.718, 7.93], [4.739, 2.205, 8.89], [10.007, 1.204, 7.921], [3.884, 4.992, 2.498], [9.917, 8.309, 4.242], [8.186, 2.722, 5.773], [7.427, 1.115, 3.641], [6.333, 6.028, 1.518], [8.045, 3.974, 1.697], [4.747, 9.596, 2.816], [6.38, 1.333, 0.594], [0.949, 0.361, 0.165], [0.981, 9.423, 6.724], [7.888, 6.083, 4.749], [9.616, 3.529, 9.455], [1.944, 8.668, 9.04], [8.498, 9.814, 1.348], [9.201, 5.72, 8.263], [1.291, 7.896, 1.562], [2.512, 3.794, 7.838], [6.729, 0.598, 7.238], [9.25, 7.368, 6.466], [4.791, 1.485, 4.061], [9.164, 1.907, 1.615], [3.071, 3.309, 4.986], [8.843, 10.109, 5.767], [7.081, 4.902, 7.229], [6.179, 9.733, 5.211], [10.392, 4.515, 6.199], [3.945, 7.202, 0.653], [1.936, 6.852, 6.376], [2.466, 10.024, 4.249], [4.11, 5.559, 6.018], [10.268, 1.799, 3.964], [3.986, 8.399, 5.581], [4.342, 2.985, 1.019], [3.494, 9.983, 0.417], [6.21, 8.799, 0.769], [1.3, 6.03, 8.739], [7.39, 2.622, 8.456], [5.224, 6.582, 4.117], [7.942, 0.417, 9.436], [2.716, 5.039, 0.193], [4.236, 7.577, 8.159], [2.798, 1.229, 2.075], [9.798, 4.292, 3.785], [4.284, 0.456, 6.411], [5.306, 3.1, 6.532], [3.226, 7.578, 3.073]], "Ti": [[3.277, 6.834, 4.91], [4.23, 10.129, 4.656], [5.87, 3.759, 8.297], [8.682, 0.041, 7.621], [7.742, 6.697, 7.788], [0.949, 0.023, 8.8], [6.133, 0.902, 9.017], [3.673, 8.481, 9.685], [1.022, 4.47, 9.929]], "Zr": [[8.309, 5.805, 0.886], [7.786, 8.361, 5.068], [9.914, 6.141, 4.621], [2.542, 9.441, 2.2], [9.779, 8.462, 2.148], [6.119, 5.197, 5.248], [5.329, 7.562, 2.366], [0.482, 10.353, 5.044], [1.013, 3.35, 4.801], [6.683, 10.37, 2.124]]}}, "structure_relaxed_by_dft": {"cubic_cell_side_angstrom": 10.387, "positions_angstrom": {"Hf": [[8.04, 2.6, 0.118], [2.038, 5.914, 1.981], [8.979, 3.661, 7.486], [7.796, 8.805, 10.015], [5.402, 8.945, 7.068], [8.401, 2.938, 3.409], [4.814, 4.944, 0.536], [3.06, 5.728, 7.796], [0.609, 7.733, 7.659], [3.727, 2.955, 2.995], [0.721, 1.719, 1.889], [6.419, 1.63, 5.397], [3.195, 1.612, 10.358], [3.251, 2.235, 6.845]], "O": [[9.228, 6.477, 2.558], [1.588, 2.78, 0.21], [6.417, 7.224, 6.395], [6.605, 4.145, 10.094], [0.277, 5.201, 0.882], [7.191, 8.431, 3.166], [0.575, 10.127, 2.696], [1.478, 1.681, 5.917], [5.066, 9.824, 8.928], [2.467, 1.087, 8.455], [1.719, 3.424, 2.754], [4.73, 5.089, 8.836], [1.589, 5.781, 4.045], [9.75, 9.2, 8.622], [9.205, 7.584, 0.322], [7.112, 6.875, 9.518], [6.447, 3.576, 4.036], [7.429, 8.728, 7.891], [4.724, 2.223, 8.847], [9.961, 1.274, 7.843], [3.895, 5.009, 2.456], [9.874, 8.27, 4.284], [8.163, 2.668, 5.783], [7.47, 1.107, 3.647], [6.35, 6.025, 1.474], [8.059, 3.983, 1.671], [4.704, 9.53, 2.834], [6.35, 1.33, 0.6], [0.953, 0.418, 0.157], [1.034, 9.494, 6.708], [7.863, 6.099, 4.753], [9.673, 3.337, 9.469], [1.946, 8.717, 9.05], [8.435, 9.81, 1.367], [8.974, 5.497, 8.623], [1.256, 7.829, 1.599], [2.491, 3.81, 7.838], [6.705, 0.593, 7.229], [9.273, 7.226, 6.615], [4.848, 1.44, 3.955], [9.162, 1.902, 1.64], [3.132, 3.277, 4.951], [8.844, 10.077, 5.758], [7.113, 4.864, 7.175], [6.177, 9.708, 5.21], [10.343, 4.477, 6.241], [3.968, 7.204, 0.632], [1.975, 6.902, 6.365], [2.445, 9.974, 4.248], [4.099, 5.546, 6.046], [10.315, 1.836, 3.947], [4.0, 8.399, 5.578], [4.346, 3.003, 0.986], [3.475, 9.979, 0.443], [6.149, 8.821, 0.785], [1.223, 6.046, 8.668], [7.364, 2.603, 8.465], [5.209, 6.559, 4.135], [7.931, 0.442, 9.418], [2.698, 5.085, 0.14], [4.207, 7.583, 8.153], [2.789, 1.239, 2.094], [9.794, 4.276, 3.792], [4.316, 0.513, 6.355], [5.314, 3.117, 6.505], [3.191, 7.515, 3.067]], "Ti": [[3.283, 6.814, 4.898], [4.214, 10.094, 4.639], [5.885, 3.783, 8.252], [8.641, 0.062, 7.588], [7.759, 6.65, 7.817], [0.926, 0.099, 8.783], [6.117, 0.935, 9.003], [3.694, 8.497, 9.693], [1.007, 4.453, 9.852]], "Zr": [[8.31, 5.751, 0.67], [7.77, 8.323, 5.085], [9.87, 6.118, 4.597], [2.506, 9.386, 2.204], [9.712, 8.414, 2.16], [6.093, 5.168, 5.259], [5.328, 7.506, 2.357], [0.486, 0.013, 5.016], [1.059, 3.409, 4.794], [6.621, 10.368, 2.169]]}}, "run_times": ["melt and quench on the learned potential PET-MAD-S 1.6 (with VASP's single points, to correct its pressure), 6 runs (99 to 102 atoms): 7,162 to 9,526 s each on 4 vCPUs (AMD EPYC).", "r²SCAN+rVV10 relaxation in VASP, 6 runs (99 to 102 atoms): 422 to 8,548 s each on 16 vCPUs (AMD EPYC, Intel Xeon).", "r²SCAN response to a field in VASP, 4 runs (99 to 102 atoms): 1,162 to 2,145 s each on 16 vCPUs (AMD EPYC, Intel Xeon).", "r²SCAN+rVV10 force constants in VASP, 4 runs (99 to 102 atoms): 723 to 1,431 s each on 16 vCPUs (AMD EPYC, Intel Xeon).", "r²SCAN+rVV10 elastic constants in VASP, 5 runs (99 to 102 atoms): 1,148 to 2,291 s each on 16 vCPUs (AMD EPYC, Intel Xeon).", "HSE06 levels in VASP, 4 runs (99 to 102 atoms): 243 to 304 s each on 16 vCPUs (AMD EPYC, Intel Xeon).", "r²SCAN optical spectrum in VASP, 4 runs (99 to 102 atoms): 908 to 1,169 s each on 16 vCPUs (AMD EPYC).", "r²SCAN+rVV10 elastic constants in VASP, with no result: 1,570 s on 16 vCPUs (AMD EPYC)."]}